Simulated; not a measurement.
{"material": "amorphous Hf₀.₇Ga₀.₃O₁.₈₅ on InGaP₂", "family": "amorphous insulators on silicon, germanium and other cubic channels", "design": {"channel": "InGaP2", "host": "Hf", "guest": "Ga", "share": 0.3, "nitrogen": 0}, "what": "one cell of amorphous Hf₀.₇Ga₀.₃O₁.₈₅", "formula": "Ga12Hf28O74", "method": "Quenched from the melt with the learned potential PET-MAD, which also gave the vibrations, and relaxed with its cell in r²SCAN (our DFT code). The gap with vibrations is from one snapshot, so its difference from the gap at rest is noisy. A gap is at Γ. It passes over one filled level for every 20 anions, and up to as many empty ones that are spread over fewer than ten atoms. The optical permittivity is from r²SCAN in VASP.", "check_against_measurements": {"summary": "This method failed its check, against internal photoemission from one group on 12 channels and photoemission from seven groups on silicon. Between channels, a change in the insulator's conduction edge over the channel's valence edge was 0.68 eV off (root mean square), where 0.5 was allowed and predicting no change gives 0.70. A change of insulator was 0.69 eV off for electrons, against 0.64, and 0.87 for holes, against 0.92. Without silica, both were about twice as far off as predicting no change. Against internal photoemission, the conduction edges of insulators other than silica lay 0.5 eV too low on silicon, on average, and 0.5 eV too high on germanium. Barriers for holes were 0.7 eV too high on average, and Al₂O₃'s and HfO₂'s on silicon 0.9 to 2.3 eV too high. Nine of the alloy channels weren't compared, SiGe among them. The channel's gap, which the barrier for electrons subtracts, is unchecked, as are the density, the permittivity and the bonds.", "properties": {}}, "caveats": ["By our own rule, a cell is partly crystallised if its cations' strongest Bragg peak is over half a perfect crystal's. Glassy ones have 0.15 to 0.4 of it, and some lie between.", "The hybrid's gaps of these glasses can miss those of real films by about 2 eV either way. Silica's is 9.9 eV against a measured 8.9 (Afanas'ev and Stesmans, 2000)."], "quench_ps": 14.4, "partly_crystallised": false, "density_g_cm3": 7.348, "optical_permittivity_zz": 3.684, "gap_ev": {"r2scan": 4.225, "hse06": 5.316, "dielectric_dependent_pbe0": 6.269, "dielectric_dependent_pbe0_with_vibrations": 5.921}, "cations": {"Ga": {"anions_around": 4.333, "median_bond_angstrom": 1.874}, "Hf": {"anions_around": 6.143, "median_bond_angstrom": 2.092}}, "largest_force_left_ev_angstrom": 0.03, "structure_from_learned_potential": {"lattice_angstrom": [[11.67, 0.0, 0.0], [0.0, 11.67, 0.0], [0.0, 0.0, 11.67]], "sites_fractional": [["Ga", 0.3374, 0.3902, 0.1265], ["O", 0.4782, 0.7892, 0.5211], ["O", 0.7522, 0.3808, 0.9453], ["O", 0.2988, 0.1497, 0.7036], ["O", 0.487, 0.2636, 0.7296], ["O", 0.9801, 0.4065, 0.8581], ["Ga", 0.9604, 0.3421, 0.2385], ["Ga", 0.0837, 0.7233, 0.9768], ["O", 0.3778, 0.9262, 0.726], ["Hf", 0.0884, 0.7913, 0.3901], ["O", 0.683, 0.4487, 0.7436], ["O", 0.8996, 0.031, 0.1524], ["Hf", 0.4722, 0.4745, 0.3592], ["Hf", 0.4651, 0.0856, 0.7705], ["O", 0.065, 0.8778, 0.0275], ["O", 0.1731, 0.3483, 0.8549], ["O", 0.4128, 0.2527, 0.1536], ["Hf", 0.4514, 0.9001, 0.0648], ["O", 0.0374, 0.2611, 0.6286], ["O", 0.2152, 0.3073, 0.4244], ["Hf", 0.6681, 0.771, 0.6015], ["Ga", 0.8755, 0.2379, 0.6166], ["O", 0.9518, 0.6503, 0.0049], ["O", 0.4285, 0.6541, 0.7654], ["Ga", 0.8321, 0.4031, 0.8091], ["Hf", 0.2796, 0.1465, 0.0767], ["O", 0.62, 0.1743, 0.8634], ["O", 0.7935, 0.6492, 0.6285], ["O", 0.5633, 0.8399, 0.1775], ["O", 0.6111, 0.4473, 0.4554], ["O", 0.5994, 0.4286, 0.2382], ["O", 0.0502, 0.599, 0.7236], ["O", 0.0384, 0.7418, 0.5433], ["O", 0.3578, 0.5154, 0.4879], ["Hf", 0.4486, 0.1347, 0.3088], ["Hf", 0.4486, 0.592, 0.9312], ["O", 0.469, 0.9669, 0.3733], ["O", 0.3154, 0.4641, 0.2678], ["O", 0.1448, 0.6613, 0.1207], ["Hf", 0.184, 0.4686, 0.4057], ["Hf", 0.9503, 0.598, 0.5739], ["O", 0.8779, 0.078, 0.6084], ["Hf", 0.4065, 0.9529, 0.543], ["O", 0.2881, 0.9769, 0.0353], ["O", 0.2332, 0.8832, 0.4495], ["O", 0.2792, 0.0988, 0.248], ["Hf", 0.9944, 0.0606, 0.3068], ["Ga", 0.7815, 0.1628, 0.8988], ["O", 0.193, 0.6518, 0.3485], ["O", 0.4861, 0.2908, 0.3799], ["Ga", 0.1908, 0.8915, 0.1234], ["Hf", 0.3242, 0.3035, 0.7853], ["Hf", 0.5855, 0.3508, 0.8437], ["Hf", 0.9859, 0.582, 0.1539], ["O", 0.5617, 0.337, 0.0195], ["Hf", 0.6713, 0.3061, 0.3652], ["O", 0.2392, 0.3625, 0.6482], ["O", 0.4461, 0.7676, 0.9508], ["Hf", 0.0569, 0.307, 0.9819], ["Hf", 0.7181, 0.4924, 0.5799], ["Ga", 0.4613, 0.8136, 0.7984], ["O", 0.5245, 0.0465, 0.6163], ["Hf", 0.9757, 0.0306, 0.0007], ["O", 0.2656, 0.726, 0.6181], ["O", 0.0305, 0.2072, 0.2374], ["O", 0.6694, 0.889, 0.4599], ["O", 0.9834, 0.4137, 0.0947], ["O", 0.6003, 0.5651, 0.9941], ["O", 0.1009, 0.0969, 0.4444], ["O", 0.4718, 0.0564, 0.1455], ["O", 0.3553, 0.5407, 0.0687], ["O", 0.6052, 0.8239, 0.7428], ["O", 0.9486, 0.9084, 0.4063], ["O", 0.8925, 0.4437, 0.6581], ["O", 0.8317, 0.0974, 0.3572], ["O", 0.0404, 0.8933, 0.7475], ["Hf", 0.0783, 0.4161, 0.7104], ["O", 0.5851, 0.6113, 0.5926], ["O", 0.9201, 0.1987, 0.9756], ["Hf", 0.2984, 0.6448, 0.2108], ["Hf", 0.8136, 0.9728, 0.4836], ["O", 0.1185, 0.1284, 0.0056], ["O", 0.0835, 0.4892, 0.5387], ["O", 0.4289, 0.4369, 0.8513], ["O", 0.0462, 0.4625, 0.2971], ["O", 0.3214, 0.8088, 0.1673], ["O", 0.8431, 0.5308, 0.4474], ["O", 0.1921, 0.7228, 0.8702], ["O", 0.3799, 0.1893, 0.9288], ["O", 0.5053, 0.9989, 0.9277], ["O", 0.6279, 0.1566, 0.2828], ["O", 0.9581, 0.693, 0.2952], ["Ga", 0.2252, 0.0202, 0.3741], ["Hf", 0.4087, 0.643, 0.5928], ["O", 0.3295, 0.1018, 0.4733], ["O", 0.7662, 0.3011, 0.5147], ["O", 0.8091, 0.5494, 0.1835], ["O", 0.814, 0.248, 0.7637], ["Hf", 0.5527, 0.8027, 0.3391], ["O", 0.4514, 0.6494, 0.3071], ["Hf", 0.132, 0.7526, 0.7146], ["Ga", 0.7728, 0.136, 0.2015], ["Hf", 0.1983, 0.2073, 0.5555], ["Ga", 0.8112, 0.6262, 0.3249], ["O", 0.21, 0.3145, 0.0781], ["O", 0.1153, 0.9296, 0.259], ["O", 0.7105, 0.1331, 0.0559], ["O", 0.8599, 0.016, 0.8676], ["Ga", 0.9043, 0.9613, 0.7235], ["O", 0.8024, 0.3019, 0.2374], ["O", 0.8132, 0.8728, 0.6296], ["Hf", 0.5414, 0.1641, 0.0296], ["Hf", 0.6863, 0.455, 0.0887], ["O", 0.6828, 0.6974, 0.3628]]}, "structure_after_r2scan": {"lattice_angstrom": [[11.697, 0.046, -0.192], [0.046, 11.692, -0.048], [-0.192, -0.048, 11.6]], "sites_fractional": [["Ga", 0.3336, 0.3912, 0.1281], ["O", 0.4793, 0.7914, 0.5192], ["O", 0.7503, 0.3832, 0.9452], ["O", 0.2982, 0.1489, 0.702], ["O", 0.482, 0.2651, 0.7311], ["O", 0.9789, 0.4067, 0.86], ["Ga", 0.9591, 0.3459, 0.2389], ["Ga", 0.0821, 0.7199, 0.978], ["O", 0.3842, 0.9245, 0.7242], ["Hf", 0.0897, 0.7926, 0.394], ["O", 0.6796, 0.444, 0.7406], ["O", 0.9021, 0.0289, 0.1485], ["Hf", 0.4718, 0.473, 0.3614], ["Hf", 0.4662, 0.0865, 0.77], ["O", 0.0653, 0.8755, 0.0259], ["O", 0.1683, 0.3366, 0.8555], ["O", 0.4119, 0.2549, 0.1539], ["Hf", 0.4505, 0.9005, 0.0638], ["O", 0.0362, 0.2602, 0.6258], ["O", 0.2152, 0.3099, 0.4248], ["Hf", 0.6711, 0.7724, 0.596], ["Ga", 0.8756, 0.2353, 0.616], ["O", 0.9491, 0.6505, 0.002], ["O", 0.4354, 0.653, 0.7648], ["Ga", 0.8298, 0.4022, 0.8104], ["Hf", 0.2808, 0.1453, 0.0742], ["O", 0.6189, 0.1749, 0.8624], ["O", 0.796, 0.6502, 0.6284], ["O", 0.5644, 0.8407, 0.1785], ["O", 0.6129, 0.446, 0.4561], ["O", 0.5971, 0.4325, 0.2389], ["O", 0.0543, 0.5978, 0.725], ["O", 0.0402, 0.7408, 0.5451], ["O", 0.36, 0.5152, 0.4906], ["Hf", 0.4483, 0.1358, 0.3084], ["Hf", 0.442, 0.5934, 0.9331], ["O", 0.4667, 0.9669, 0.3713], ["O", 0.3122, 0.4655, 0.2695], ["O", 0.141, 0.6599, 0.125], ["Hf", 0.1846, 0.4714, 0.4108], ["Hf", 0.9514, 0.5988, 0.574], ["O", 0.8792, 0.0758, 0.6075], ["Hf", 0.4054, 0.9532, 0.5418], ["O", 0.2864, 0.9745, 0.0331], ["O", 0.2357, 0.8881, 0.4534], ["O", 0.2787, 0.1008, 0.2463], ["Hf", 0.9939, 0.0597, 0.3044], ["Ga", 0.7799, 0.1596, 0.8944], ["O", 0.1959, 0.6547, 0.3531], ["O", 0.4885, 0.2906, 0.38], ["Ga", 0.1929, 0.8915, 0.123], ["Hf", 0.3217, 0.3029, 0.789], ["Hf", 0.5831, 0.3527, 0.8446], ["Hf", 0.9813, 0.5832, 0.1535], ["O", 0.5644, 0.3337, 0.0215], ["Hf", 0.672, 0.3081, 0.3616], ["O", 0.2359, 0.3636, 0.6515], ["O", 0.4516, 0.7688, 0.9492], ["Hf", 0.0535, 0.3045, 0.9836], ["Hf", 0.7196, 0.4952, 0.5815], ["Ga", 0.4717, 0.8131, 0.7978], ["O", 0.5239, 0.0492, 0.6171], ["Hf", 0.9759, 0.0278, 0.9982], ["O", 0.2675, 0.7262, 0.6217], ["O", 0.0244, 0.2086, 0.2398], ["O", 0.6673, 0.896, 0.4569], ["O", 0.9797, 0.4147, 0.0941], ["O", 0.5939, 0.561, 0.9951], ["O", 0.1028, 0.0977, 0.4432], ["O", 0.4658, 0.0581, 0.1433], ["O", 0.3516, 0.5412, 0.0704], ["O", 0.6119, 0.8229, 0.7396], ["O", 0.9512, 0.91, 0.4049], ["O", 0.8909, 0.4452, 0.66], ["O", 0.8314, 0.0975, 0.3531], ["O", 0.0432, 0.8899, 0.7515], ["Hf", 0.0753, 0.4131, 0.7124], ["O", 0.5866, 0.6136, 0.5906], ["O", 0.9182, 0.1963, 0.9746], ["Hf", 0.2963, 0.6447, 0.2141], ["Hf", 0.8146, 0.9731, 0.4788], ["O", 0.1169, 0.1253, 0.0074], ["O", 0.0803, 0.4865, 0.5387], ["O", 0.4249, 0.4372, 0.8545], ["O", 0.0474, 0.4659, 0.2967], ["O", 0.3235, 0.8064, 0.1664], ["O", 0.8435, 0.5288, 0.4466], ["O", 0.1954, 0.7169, 0.8779], ["O", 0.3808, 0.1876, 0.9299], ["O", 0.5077, 0.9991, 0.93], ["O", 0.6261, 0.1608, 0.2722], ["O", 0.9578, 0.6938, 0.2986], ["Ga", 0.2265, 0.0224, 0.3715], ["Hf", 0.412, 0.6463, 0.5918], ["O", 0.3314, 0.1051, 0.4718], ["O", 0.7694, 0.2979, 0.5104], ["O", 0.8065, 0.5538, 0.1838], ["O", 0.8145, 0.2471, 0.7622], ["Hf", 0.551, 0.8037, 0.3393], ["O", 0.4523, 0.649, 0.3103], ["Hf", 0.1365, 0.75, 0.7189], ["Ga", 0.7743, 0.1378, 0.199], ["Hf", 0.1985, 0.2082, 0.5539], ["Ga", 0.8108, 0.6294, 0.3275], ["O", 0.2072, 0.3128, 0.0801], ["O", 0.1186, 0.9306, 0.2586], ["O", 0.7129, 0.1289, 0.0525], ["O", 0.8584, 0.0132, 0.8632], ["Ga", 0.9073, 0.9585, 0.7215], ["O", 0.7998, 0.306, 0.2319], ["O", 0.8178, 0.871, 0.6228], ["Hf", 0.5431, 0.1628, 0.0325], ["Hf", 0.6849, 0.4531, 0.0911], ["O", 0.6855, 0.7013, 0.3748]]}, "run_times": ["r²SCAN and HSE06 on the channel's crystal in our DFT code (8 atoms): 85 s on 16 vCPUs (Intel Xeon).", "melt, quench and vibrations of the glass with PET-MAD, 6 runs (114 atoms): 1,248 to 3,515 s each on 4 vCPUs (AMD EPYC, Intel Xeon).", "r²SCAN relaxation of the glass in our DFT code, 6 runs (114 atoms): 141 to 385 s each on 16 vCPUs (AMD EPYC).", "levels of the glass in our DFT code, once with HSE06 and twice with dielectric-dependent PBE0, 6 runs (114 atoms): 635 to 1,113 s each on 16 vCPUs (AMD EPYC, Intel Xeon).", "melt and quench of the insulator on the channel with PET-MAD, 10 runs (234 atoms): 685 to 1,443 s each on 16 vCPUs (AMD EPYC, Intel Xeon).", "r²SCAN relaxation of the stack in our DFT code, 10 runs (234 atoms): 207 to 886 s each on 16 vCPUs (AMD EPYC, Intel Xeon)."]}